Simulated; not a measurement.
{"material": "amorphous MgSiO₃ on 4H-SiC", "family": "amorphous insulators on GaN and silicon carbide", "design": {"channel": "4H-SiC", "host": "Si", "guest": "Mg", "share": 0.5, "nitrogen": 0}, "what": "one periodic stack of amorphous MgSiO₃ and 4H-SiC(0001), with two interfaces", "formula": "Mg23C120H24O81Si143", "method": "Quenched from the melt with the learned potential PET-MAD, and partly relaxed in r²SCAN with the channel's inner planes held. The barriers use this stack's line-up, HSE06 edges for the channel, and dielectric-dependent PBE0 edges for the vibrating glass. The channel is two mirrored halves, whose backs are capped with hydrogen and face each other across a gap.", "check_against_measurements": {"summary": "Barriers for holes were compared with 18 photoemission values from three groups, mostly of simple oxides on GaN. A change of insulator within one group's values was 0.63 eV off, against 1.03 eV for predicting no change, but among the metal oxides alone it was hardly better than predicting no change. Barriers for electrons failed the same check (1.6 eV off, no better than no change), and oxynitrides, the interface's own dipole and the other properties are unchecked.", "properties": {"barrier for holes": {"bar": "missed, with an error in a change of 0.63 eV, where 0.5 was allowed and predicting no change gives 1.03", "least_change_taken_as_resolved": "0.65 eV"}}, "failed": {"barrier for electrons": "an error in a change of 1.63 eV, against a bar of 0.50 and 1.60 for predicting no change"}}, "caveats": ["The hybrid's gaps of these glasses can miss those of real films by about 2 eV either way. Silica's is 9.9 eV against a measured 8.9 (Afanas'ev and Stesmans, 2000), and MgO's barriers on GaN are 2.3 eV for holes and 0.1 for electrons, against a measured 1.2 and 2.8 (Supardan and colleagues, 2019)."], "caution": "Some of these results are doubtful; see the notes after them.", "against_photoemission": "This very pair wasn't compared. In the check's SiO₂ on 4H-SiC, the insulator's conduction edge over the channel's valence edge is 0.13 eV above one group's measured value, and the barrier for holes is 0.88 eV above one group's measured value. This design may miss by another amount.", "quench_ps": 14.4, "barriers_ev": {"electrons": 1.827, "holes": 2.896}, "r2scan_gap_at_one_k_point_ev": 2.922, "largest_force_left_ev_angstrom": 0.135, "structure_from_learned_potential": {"lattice_angstrom": [[9.228, 5.328, 0.0], [-9.228, 5.328, 0.0], [0.0, 0.0, 44.811]], "sites_fractional": [["Si", 0.0011, 0.4993, 0.6107], ["Si", 0.1758, 0.8371, 0.614], ["Si", 0.0013, 0.9996, 0.6142], ["Si", 0.1703, 0.3364, 0.6084], ["Si", 0.3362, 0.6667, 0.6098], ["Si", 0.3356, 0.177, 0.612], ["Si", 0.5011, 0.4999, 0.6107], ["Si", 0.6685, 0.8376, 0.6143], ["Si", 0.5029, 0.002, 0.6093], ["Si", 0.6737, 0.3351, 0.6108], ["Si", 0.8301, 0.6595, 0.6147], ["Si", 0.8369, 0.1698, 0.611], ["C", 0.1681, 0.6689, 0.5981], ["C", 0.3343, 0.0052, 0.5986], ["C", 0.1658, 0.1658, 0.5972], ["C", 0.3378, 0.5017, 0.5955], ["C", 0.5033, 0.8347, 0.597], ["C", 0.506, 0.3358, 0.5974], ["C", 0.6696, 0.6694, 0.5997], ["C", 0.8353, 0.001, 0.599], ["C", 0.6701, 0.1684, 0.5969], ["C", 0.8364, 0.502, 0.5971], ["C", 0.0017, 0.8296, 0.6013], ["C", 0.0021, 0.335, 0.5966], ["Si", 0.1664, 0.6675, 0.5555], ["Si", 0.3325, 0.0007, 0.5557], ["Si", 0.166, 0.1658, 0.5553], ["Si", 0.3345, 0.5004, 0.5544], ["Si", 0.5012, 0.8334, 0.5552], ["Si", 0.501, 0.3336, 0.5553], ["Si", 0.6675, 0.6675, 0.5563], ["Si", 0.8335, 0.9999, 0.5561], ["Si", 0.6673, 0.167, 0.5549], ["Si", 0.8338, 0.501, 0.5552], ["Si", 0.0002, 0.8321, 0.5569], ["Si", 0.0001, 0.3334, 0.5548], ["C", 0.1667, 0.5, 0.5414], ["C", 0.3333, 0.8333, 0.5414], ["C", 0.1667, 1.0, 0.5414], ["C", 0.3333, 0.3333, 0.5414], ["C", 0.5, 0.6667, 0.5414], ["C", 0.5, 0.1667, 0.5414], ["C", 0.6667, 0.5, 0.5414], ["C", 0.8333, 0.8333, 0.5414], ["C", 0.6667, 1.0, 0.5414], ["C", 0.8333, 0.3333, 0.5414], ["C", 0.0, 0.6667, 0.5414], ["C", 0.0, 0.1667, 0.5414], ["Si", 0.1667, 0.5, 0.4992], ["Si", 0.3333, 0.8333, 0.4992], ["Si", 0.1667, 1.0, 0.4992], ["Si", 0.3333, 0.3333, 0.4992], ["Si", 0.5, 0.6667, 0.4992], ["Si", 0.5, 0.1667, 0.4992], ["Si", 0.6667, 0.5, 0.4992], ["Si", 0.8333, 0.8333, 0.4992], ["Si", 0.6667, 1.0, 0.4992], ["Si", 0.8333, 0.3333, 0.4992], ["Si", 0.0, 0.6667, 0.4992], ["Si", 0.0, 0.1667, 0.4992], ["C", 0.1667, 0.6667, 0.4851], ["C", 0.3333, 0.0, 0.4851], ["C", 0.1667, 0.1667, 0.4851], ["C", 0.3333, 0.5, 0.4851], ["C", 0.5, 0.8333, 0.4851], ["C", 0.5, 0.3333, 0.4851], ["C", 0.6667, 0.6667, 0.4851], ["C", 0.8333, 0.0, 0.4851], ["C", 0.6667, 0.1667, 0.4851], ["C", 0.8333, 0.5, 0.4851], ["C", 0.0, 0.8333, 0.4851], ["C", 0.0, 0.3333, 0.4851], ["Si", 0.1667, 0.6667, 0.443], ["Si", 0.3333, 0.0, 0.443], ["Si", 0.1667, 0.1667, 0.443], ["Si", 0.3333, 0.5, 0.443], ["Si", 0.5, 0.8333, 0.443], ["Si", 0.5, 0.3333, 0.443], ["Si", 0.6667, 0.6667, 0.443], ["Si", 0.8333, 0.0, 0.443], ["Si", 0.6667, 0.1667, 0.443], ["Si", 0.8333, 0.5, 0.443], ["Si", 0.0, 0.8333, 0.443], ["Si", 0.0, 0.3333, 0.443], ["C", 1.0, 0.5, 0.4291], ["C", 0.1667, 0.8333, 0.4291], ["C", 0.0, 0.0, 0.4291], ["C", 0.1667, 0.3333, 0.4291], ["C", 0.3333, 0.6667, 0.4291], ["C", 0.3333, 0.1667, 0.4291], ["C", 0.5, 0.5, 0.4291], ["C", 0.6667, 0.8333, 0.4291], ["C", 0.5, 1.0, 0.4291], ["C", 0.6667, 0.3333, 0.4291], ["C", 0.8333, 0.6667, 0.4291], ["C", 0.8333, 0.1667, 0.4291], ["Si", 1.0, 0.5, 0.3868], ["Si", 0.1667, 0.8333, 0.3868], ["Si", 0.0, 0.0, 0.3868], ["Si", 0.1667, 0.3333, 0.3868], ["Si", 0.3333, 0.6667, 0.3868], ["Si", 0.3333, 0.1667, 0.3868], ["Si", 0.5, 0.5, 0.3868], ["Si", 0.6667, 0.8333, 0.3868], ["Si", 0.5, 1.0, 0.3868], ["Si", 0.6667, 0.3333, 0.3868], ["Si", 0.8333, 0.6667, 0.3868], ["Si", 0.8333, 0.1667, 0.3868], ["C", 0.1667, 0.6667, 0.3727], ["C", 0.3333, 0.0, 0.3727], ["C", 0.1667, 0.1667, 0.3727], ["C", 0.3333, 0.5, 0.3727], ["C", 0.5, 0.8333, 0.3727], ["C", 0.5, 0.3333, 0.3727], ["C", 0.6667, 0.6667, 0.3727], ["C", 0.8333, 0.0, 0.3727], ["C", 0.6667, 0.1667, 0.3727], ["C", 0.8333, 0.5, 0.3727], ["C", 0.0, 0.8333, 0.3727], ["C", 0.0, 0.3333, 0.3727], ["H", 0.1667, 0.6667, 0.3488], ["H", 0.3333, 0.0, 0.3488], ["H", 0.1667, 0.1667, 0.3488], ["H", 0.3333, 0.5, 0.3488], ["H", 0.5, 0.8333, 0.3488], ["H", 0.5, 0.3333, 0.3488], ["H", 0.6667, 0.6667, 0.3488], ["H", 0.8333, 0.0, 0.3488], ["H", 0.6667, 0.1667, 0.3488], ["H", 0.8333, 0.5, 0.3488], ["H", 0.0, 0.8333, 0.3488], ["H", 0.0, 0.3333, 0.3488], ["Si", 0.0085, 0.5098, 0.0007], ["Si", 0.1652, 0.8392, 0.0021], ["Si", 0.9996, 0.0017, 0.0014], ["Si", 0.1652, 0.3269, 0.9975], ["Si", 0.3343, 0.6705, 0.0009], ["Si", 0.3349, 0.1681, 0.9986], ["Si", 0.501, 0.5023, 0.9999], ["Si", 0.6641, 0.838, 0.9994], ["Si", 0.4953, 0.0004, 0.9989], ["Si", 0.6699, 0.3353, 0.9992], ["Si", 0.8313, 0.6684, 0.0019], ["Si", 0.8325, 0.1744, 0.9993], ["C", 0.17, 0.6742, 0.0151], ["C", 0.3317, 0.0029, 0.0144], ["C", 0.1674, 0.1659, 0.014], ["C", 0.3308, 0.4987, 0.0127], ["C", 0.4998, 0.8358, 0.0142], ["C", 0.5024, 0.335, 0.0131], ["C", 0.6661, 0.6707, 0.0138], ["C", 0.8334, 0.0055, 0.0127], ["C", 0.6652, 0.1679, 0.0136], ["C", 0.8358, 0.5028, 0.0135], ["C", 0.9969, 0.8343, 0.0154], ["C", 0.0029, 0.3374, 0.0127], ["Si", 0.1675, 0.6682, 0.0569], ["Si", 0.3332, 0.0008, 0.0563], ["Si", 0.1671, 0.1668, 0.0561], ["Si", 0.3324, 0.4991, 0.0556], ["Si", 0.5, 0.8338, 0.0562], ["Si", 0.5003, 0.3331, 0.0557], ["Si", 0.6662, 0.6674, 0.0563], ["Si", 0.8331, 0.0013, 0.0559], ["Si", 0.6662, 0.1668, 0.0559], ["Si", 0.8335, 0.5, 0.0562], ["Si", 0.9997, 0.8337, 0.0571], ["Si", 0.0009, 0.3339, 0.0557], ["C", 0.1667, 0.5, 0.0701], ["C", 0.3333, 0.8333, 0.0701], ["C", 0.1667, 1.0, 0.0701], ["C", 0.3333, 0.3333, 0.0701], ["C", 0.5, 0.6667, 0.0701], ["C", 0.5, 0.1667, 0.0701], ["C", 0.6667, 0.5, 0.0701], ["C", 0.8333, 0.8333, 0.0701], ["C", 0.6667, 1.0, 0.0701], ["C", 0.8333, 0.3333, 0.0701], ["C", 0.0, 0.6667, 0.0701], ["C", 0.0, 0.1667, 0.0701], ["Si", 0.1667, 0.5, 0.1124], ["Si", 0.3333, 0.8333, 0.1124], ["Si", 0.1667, 1.0, 0.1124], ["Si", 0.3333, 0.3333, 0.1124], ["Si", 0.5, 0.6667, 0.1124], ["Si", 0.5, 0.1667, 0.1124], ["Si", 0.6667, 0.5, 0.1124], ["Si", 0.8333, 0.8333, 0.1124], ["Si", 0.6667, 1.0, 0.1124], ["Si", 0.8333, 0.3333, 0.1124], ["Si", 0.0, 0.6667, 0.1124], ["Si", 0.0, 0.1667, 0.1124], ["C", 0.1667, 0.6667, 0.1264], ["C", 0.3333, 0.0, 0.1264], ["C", 0.1667, 0.1667, 0.1264], ["C", 0.3333, 0.5, 0.1264], ["C", 0.5, 0.8333, 0.1264], ["C", 0.5, 0.3333, 0.1264], ["C", 0.6667, 0.6667, 0.1264], ["C", 0.8333, 0.0, 0.1264], ["C", 0.6667, 0.1667, 0.1264], ["C", 0.8333, 0.5, 0.1264], ["C", 0.0, 0.8333, 0.1264], ["C", 0.0, 0.3333, 0.1264], ["Si", 0.1667, 0.6667, 0.1686], ["Si", 0.3333, 0.0, 0.1686], ["Si", 0.1667, 0.1667, 0.1686], ["Si", 0.3333, 0.5, 0.1686], ["Si", 0.5, 0.8333, 0.1686], ["Si", 0.5, 0.3333, 0.1686], ["Si", 0.6667, 0.6667, 0.1686], ["Si", 0.8333, 0.0, 0.1686], ["Si", 0.6667, 0.1667, 0.1686], ["Si", 0.8333, 0.5, 0.1686], ["Si", 0.0, 0.8333, 0.1686], ["Si", 0.0, 0.3333, 0.1686], ["C", 1.0, 0.5, 0.1825], ["C", 0.1667, 0.8333, 0.1825], ["C", 0.0, 0.0, 0.1825], ["C", 0.1667, 0.3333, 0.1825], ["C", 0.3333, 0.6667, 0.1825], ["C", 0.3333, 0.1667, 0.1825], ["C", 0.5, 0.5, 0.1825], ["C", 0.6667, 0.8333, 0.1825], ["C", 0.5, 1.0, 0.1825], ["C", 0.6667, 0.3333, 0.1825], ["C", 0.8333, 0.6667, 0.1825], ["C", 0.8333, 0.1667, 0.1825], ["Si", 1.0, 0.5, 0.2248], ["Si", 0.1667, 0.8333, 0.2248], ["Si", 0.0, 0.0, 0.2248], ["Si", 0.1667, 0.3333, 0.2248], ["Si", 0.3333, 0.6667, 0.2248], ["Si", 0.3333, 0.1667, 0.2248], ["Si", 0.5, 0.5, 0.2248], ["Si", 0.6667, 0.8333, 0.2248], ["Si", 0.5, 1.0, 0.2248], ["Si", 0.6667, 0.3333, 0.2248], ["Si", 0.8333, 0.6667, 0.2248], ["Si", 0.8333, 0.1667, 0.2248], ["C", 0.1667, 0.6667, 0.2388], ["C", 0.3333, 0.0, 0.2388], ["C", 0.1667, 0.1667, 0.2388], ["C", 0.3333, 0.5, 0.2388], ["C", 0.5, 0.8333, 0.2388], ["C", 0.5, 0.3333, 0.2388], ["C", 0.6667, 0.6667, 0.2388], ["C", 0.8333, 0.0, 0.2388], ["C", 0.6667, 0.1667, 0.2388], ["C", 0.8333, 0.5, 0.2388], ["C", 0.0, 0.8333, 0.2388], ["C", 0.0, 0.3333, 0.2388], ["H", 0.1667, 0.6667, 0.2627], ["H", 0.3333, 0.0, 0.2627], ["H", 0.1667, 0.1667, 0.2627], ["H", 0.3333, 0.5, 0.2627], ["H", 0.5, 0.8333, 0.2627], ["H", 0.5, 0.3333, 0.2627], ["H", 0.6667, 0.6667, 0.2627], ["H", 0.8333, 0.0, 0.2627], ["H", 0.6667, 0.1667, 0.2627], ["H", 0.8333, 0.5, 0.2627], ["H", 0.0, 0.8333, 0.2627], ["H", 0.0, 0.3333, 0.2627], ["O", 0.8824, 0.1211, 0.8354], ["O", 0.0592, 0.8363, 0.712], ["O", 0.3359, 0.1681, 0.962], ["O", 0.4996, 0.0005, 0.6454], ["O", 0.6731, 0.5963, 0.8639], ["O", 0.1866, 0.7237, 0.9185], ["Si", 0.7536, 0.7577, 0.8482], ["Si", 0.17, 0.6997, 0.8812], ["O", 0.6569, 0.8422, 0.9633], ["Mg", 0.2627, 0.4639, 0.8322], ["Mg", 0.4559, 0.6624, 0.7861], ["O", 0.2003, 0.0613, 0.7445], ["Mg", 0.4807, 0.7334, 0.8766], ["O", 0.659, 0.8978, 0.7203], ["O", 0.4018, 0.0539, 0.6924], ["O", 0.9954, 0.4834, 0.6476], ["Si", 0.0395, 0.9087, 0.8831], ["O", 0.9618, 0.8095, 0.9159], ["O", 0.419, 0.8264, 0.6914], ["O", 0.9928, 0.9784, 0.9638], ["Mg", 0.0556, 0.0953, 0.8236], ["O", 0.654, 0.1701, 0.9165], ["O", 0.4648, 0.5059, 0.8076], ["Mg", 0.3108, 0.1342, 0.8717], ["O", 0.9831, 0.1446, 0.7868], ["O", 0.1268, 0.303, 0.7374], ["O", 0.1768, 0.4807, 0.9229], ["O", 0.6017, 0.8768, 0.7775], ["O", 0.1312, 0.9967, 0.8481], ["Si", 0.5618, 0.1895, 0.7029], ["O", 0.1422, 0.8484, 0.9644], ["Si", 0.6267, 0.5324, 0.7375], ["O", 0.0383, 0.5407, 0.9647], ["O", 0.3355, 0.2126, 0.6477], ["O", 0.8965, 0.3917, 0.9191], ["Mg", 0.4892, 0.6948, 0.6735], ["O", 0.7601, 0.2046, 0.796], ["Si", 0.7098, 0.4823, 0.6771], ["O", 0.8115, 0.003, 0.9182], ["O", 0.8116, 0.6264, 0.6521], ["O", 0.6625, 0.843, 0.6509], ["Si", 0.1054, 0.5578, 0.7996], ["O", 0.3225, 0.7644, 0.8658], ["Mg", 0.0921, 0.0095, 0.6868], ["Mg", 0.7646, 0.0071, 0.6818], ["O", 0.8372, 0.1862, 0.6476], ["O", 0.4991, 0.4112, 0.9072], ["O", 0.7351, 0.5094, 0.7596], ["Mg", 0.6606, 0.9901, 0.822], ["O", 0.8457, 0.4644, 0.6909], ["Si", 0.0655, 0.2423, 0.7048], ["O", 0.5518, 0.1751, 0.7394], ["Mg", 0.0128, 0.6691, 0.6855], ["O", 0.3906, 0.5212, 0.8678], ["Mg", 0.6518, 0.5804, 0.9323], ["Mg", 0.3922, 0.208, 0.7538], ["O", 0.833, 0.1945, 0.9625], ["Mg", 0.8329, 0.0746, 0.8768], ["Si", 0.6959, 0.8469, 0.7514], ["Si", 0.1824, 0.6089, 0.9431], ["O", 0.4659, 0.3264, 0.8514], ["O", 0.61, 0.6655, 0.753], ["Mg", 0.4754, 0.8871, 0.7337], ["O", 0.398, 0.0431, 0.8957], ["Mg", 0.0177, 0.1316, 0.9304], ["O", 0.998, 0.9933, 0.6498], ["Si", 0.7686, 0.2734, 0.9403], ["O", 0.4782, 0.9974, 0.9639], ["Mg", 0.3523, 0.3429, 0.9412], ["Si", 0.3234, 0.3528, 0.6647], ["Si", 0.5087, 0.4707, 0.8735], ["Si", 0.6579, 0.8682, 0.9274], ["Mg", 0.057, 0.8063, 0.8248], ["O", 0.8427, 0.686, 0.9642], ["O", 0.8794, 0.8838, 0.8705], ["O", 0.3464, 0.4914, 0.6887], ["Si", 0.1411, 0.8876, 0.7447], ["O", 0.9488, 0.0708, 0.707], ["O", 0.6354, 0.8098, 0.8431], ["O", 0.0742, 0.5223, 0.8747], ["O", 0.1434, 0.6153, 0.7051], ["Si", 0.8503, 0.3264, 0.6704], ["O", 0.1912, 0.3576, 0.6446], ["Mg", 0.021, 0.0814, 0.7511], ["O", 0.6964, 0.3448, 0.9623], ["O", 0.2084, 0.8465, 0.6529], ["Si", 0.9883, 0.8304, 0.9504], ["O", 0.9971, 0.3311, 0.689], ["O", 0.1443, 0.0619, 0.9024], ["O", 0.3237, 0.6742, 0.9643], ["O", 0.5632, 0.3334, 0.6906], ["O", 0.1615, 0.2946, 0.9616], ["O", 0.0181, 0.6188, 0.816], ["O", 0.4869, 0.4856, 0.6477], ["O", 0.6909, 0.5881, 0.7035], ["Si", 0.0344, 0.4024, 0.9008], ["O", 0.2662, 0.8339, 0.7442], ["Mg", 0.3344, 0.0054, 0.939], ["O", 0.5298, 0.8919, 0.9113], ["Si", 0.5477, 0.0394, 0.8943], ["O", 0.2764, 0.6216, 0.8065], ["O", 0.3312, 0.6622, 0.6455], ["O", 0.3508, 0.6493, 0.7447], ["O", 0.6312, 0.0521, 0.8636], ["O", 0.202, 0.2288, 0.6894], ["Mg", 0.6718, 0.3051, 0.7754], ["Mg", 0.1765, 0.5145, 0.6711], ["Mg", 0.8531, 0.7096, 0.7783], ["O", 0.7065, 0.3491, 0.6473], ["O", 0.0108, 0.2464, 0.8931], ["O", 0.0443, 0.3891, 0.8121], ["O", 0.857, 0.8837, 0.7578], ["O", 0.8479, 0.7647, 0.8195], ["O", 0.0811, 0.5574, 0.7631], ["O", 0.6164, 0.7175, 0.9114], ["Mg", 0.3221, 0.4593, 0.7313], ["O", 0.2441, 0.2689, 0.8207], ["O", 0.7079, 0.1863, 0.6918], ["Si", 0.375, 0.9189, 0.6703], ["O", 0.0743, 0.7754, 0.8715], ["Si", 0.4179, 0.3412, 0.8156], ["Si", 0.202, 0.6538, 0.7385], ["Si", 0.9147, 0.2237, 0.8055], ["O", 0.4613, 0.4016, 0.7398], ["O", 0.4768, 0.2605, 0.794], ["O", 0.5071, 0.5021, 0.9639], ["O", 0.0627, 0.8288, 0.7763]]}, "structure_after_r2scan": {"lattice_angstrom": [[9.228, 5.328, 0.0], [-9.228, 5.328, 0.0], [0.0, 0.0, 44.811]], "sites_fractional": [["Si", 0.9987, 0.4962, 0.6107], ["Si", 0.1737, 0.8344, 0.6137], ["Si", 0.9991, 0.997, 0.6141], ["Si", 0.1678, 0.3334, 0.6084], ["Si", 0.3334, 0.6637, 0.61], ["Si", 0.3333, 0.1739, 0.612], ["Si", 0.4983, 0.4968, 0.6109], ["Si", 0.6657, 0.8345, 0.6141], ["Si", 0.5005, 0.9988, 0.6096], ["Si", 0.6713, 0.332, 0.6106], ["Si", 0.8277, 0.6569, 0.6146], ["Si", 0.8344, 0.1665, 0.611], ["C", 0.1657, 0.6659, 0.5981], ["C", 0.3329, 0.0029, 0.5986], ["C", 0.1639, 0.1634, 0.5972], ["C", 0.3353, 0.4991, 0.5956], ["C", 0.5005, 0.8318, 0.597], ["C", 0.5038, 0.3332, 0.5975], ["C", 0.6667, 0.6662, 0.5997], ["C", 0.8331, 0.9982, 0.5989], ["C", 0.6674, 0.165, 0.597], ["C", 0.8343, 0.4995, 0.5971], ["C", 0.9996, 0.8272, 0.6013], ["C", 0.9998, 0.3321, 0.5966], ["Si", 0.1661, 0.6671, 0.5556], ["Si", 0.3324, 0.0007, 0.5558], ["Si", 0.1658, 0.1656, 0.5554], ["Si", 0.3345, 0.5004, 0.5546], ["Si", 0.501, 0.8331, 0.5554], ["Si", 0.5009, 0.3334, 0.5554], ["Si", 0.6672, 0.6672, 0.5564], ["Si", 0.8333, 0.9998, 0.5562], ["Si", 0.667, 0.1667, 0.5551], ["Si", 0.8338, 0.5009, 0.5553], ["Si", 0.0001, 0.8317, 0.557], ["Si", 0.9999, 0.3331, 0.5549], ["C", 0.1667, 0.5, 0.5414], ["C", 0.3333, 0.8333, 0.5414], ["C", 0.1667, 1.0, 0.5414], ["C", 0.3333, 0.3333, 0.5414], ["C", 0.5, 0.6667, 0.5414], ["C", 0.5, 0.1667, 0.5414], ["C", 0.6667, 0.5, 0.5414], ["C", 0.8333, 0.8333, 0.5414], ["C", 0.6667, 1.0, 0.5414], ["C", 0.8333, 0.3333, 0.5414], ["C", 0.0, 0.6667, 0.5414], ["C", 0.0, 0.1667, 0.5414], ["Si", 0.1667, 0.5, 0.4992], ["Si", 0.3333, 0.8333, 0.4992], ["Si", 0.1667, 1.0, 0.4992], ["Si", 0.3333, 0.3333, 0.4992], ["Si", 0.5, 0.6667, 0.4992], ["Si", 0.5, 0.1667, 0.4992], ["Si", 0.6667, 0.5, 0.4992], ["Si", 0.8333, 0.8333, 0.4992], ["Si", 0.6667, 1.0, 0.4992], ["Si", 0.8333, 0.3333, 0.4992], ["Si", 0.0, 0.6667, 0.4992], ["Si", 0.0, 0.1667, 0.4992], ["C", 0.1667, 0.6667, 0.4851], ["C", 0.3333, 0.0, 0.4851], ["C", 0.1667, 0.1667, 0.4851], ["C", 0.3333, 0.5, 0.4851], ["C", 0.5, 0.8333, 0.4851], ["C", 0.5, 0.3333, 0.4851], ["C", 0.6667, 0.6667, 0.4851], ["C", 0.8333, 0.0, 0.4851], ["C", 0.6667, 0.1667, 0.4851], ["C", 0.8333, 0.5, 0.4851], ["C", 0.0, 0.8333, 0.4851], ["C", 0.0, 0.3333, 0.4851], ["Si", 0.1667, 0.6667, 0.443], ["Si", 0.3333, 0.0, 0.443], ["Si", 0.1667, 0.1667, 0.443], ["Si", 0.3333, 0.5, 0.443], ["Si", 0.5, 0.8333, 0.443], ["Si", 0.5, 0.3333, 0.443], ["Si", 0.6667, 0.6667, 0.443], ["Si", 0.8333, 0.0, 0.443], ["Si", 0.6667, 0.1667, 0.443], ["Si", 0.8333, 0.5, 0.443], ["Si", 0.0, 0.8333, 0.443], ["Si", 0.0, 0.3333, 0.443], ["C", 1.0, 0.5, 0.4291], ["C", 0.1667, 0.8333, 0.4291], ["C", 0.0, 0.0, 0.4291], ["C", 0.1667, 0.3333, 0.4291], ["C", 0.3333, 0.6667, 0.4291], ["C", 0.3333, 0.1667, 0.4291], ["C", 0.5, 0.5, 0.4291], ["C", 0.6667, 0.8333, 0.4291], ["C", 0.5, 1.0, 0.4291], ["C", 0.6667, 0.3333, 0.4291], ["C", 0.8333, 0.6667, 0.4291], ["C", 0.8333, 0.1667, 0.4291], ["Si", 1.0, 0.5, 0.3868], ["Si", 0.1667, 0.8333, 0.3868], ["Si", 0.0, 0.0, 0.3868], ["Si", 0.1667, 0.3333, 0.3868], ["Si", 0.3333, 0.6667, 0.3868], ["Si", 0.3333, 0.1667, 0.3868], ["Si", 0.5, 0.5, 0.3868], ["Si", 0.6667, 0.8333, 0.3868], ["Si", 0.5, 1.0, 0.3868], ["Si", 0.6667, 0.3333, 0.3868], ["Si", 0.8333, 0.6667, 0.3868], ["Si", 0.8333, 0.1667, 0.3868], ["C", 0.1667, 0.6667, 0.3727], ["C", 0.3333, 0.0, 0.3727], ["C", 0.1667, 0.1667, 0.3727], ["C", 0.3333, 0.5, 0.3727], ["C", 0.5, 0.8333, 0.3727], ["C", 0.5, 0.3333, 0.3727], ["C", 0.6667, 0.6667, 0.3727], ["C", 0.8333, 0.0, 0.3727], ["C", 0.6667, 0.1667, 0.3727], ["C", 0.8333, 0.5, 0.3727], ["C", 0.0, 0.8333, 0.3727], ["C", 0.0, 0.3333, 0.3727], ["H", 0.1667, 0.6667, 0.3488], ["H", 0.3333, 0.0, 0.3488], ["H", 0.1667, 0.1667, 0.3488], ["H", 0.3333, 0.5, 0.3488], ["H", 0.5, 0.8333, 0.3488], ["H", 0.5, 0.3333, 0.3488], ["H", 0.6667, 0.6667, 0.3488], ["H", 0.8333, 0.0, 0.3488], ["H", 0.6667, 0.1667, 0.3488], ["H", 0.8333, 0.5, 0.3488], ["H", 0.0, 0.8333, 0.3488], ["H", 0.0, 0.3333, 0.3488], ["Si", 0.0065, 0.5063, 0.0006], ["Si", 0.164, 0.836, 0.002], ["Si", 0.9981, 0.9985, 0.0012], ["Si", 0.1631, 0.3243, 0.9975], ["Si", 0.3326, 0.6675, 0.0005], ["Si", 0.3335, 0.1652, 0.9987], ["Si", 0.4994, 0.4998, 0.9998], ["Si", 0.6623, 0.8346, 0.9995], ["Si", 0.4945, 0.9977, 0.9988], ["Si", 0.6686, 0.3325, 0.9991], ["Si", 0.8298, 0.6654, 0.002], ["Si", 0.8307, 0.171, 0.9994], ["C", 0.1684, 0.6711, 0.015], ["C", 0.3307, 1.0, 0.0143], ["C", 0.1657, 0.1632, 0.0138], ["C", 0.3295, 0.4965, 0.0127], ["C", 0.4981, 0.8328, 0.014], ["C", 0.5014, 0.333, 0.013], ["C", 0.6648, 0.6679, 0.0138], ["C", 0.832, 0.0024, 0.0126], ["C", 0.6639, 0.1654, 0.0136], ["C", 0.8344, 0.5001, 0.0134], ["C", 0.996, 0.8317, 0.0153], ["C", 0.0009, 0.3344, 0.0128], ["Si", 0.1675, 0.6681, 0.0566], ["Si", 0.3331, 0.0004, 0.0561], ["Si", 0.1669, 0.1664, 0.0559], ["Si", 0.3322, 0.4989, 0.0554], ["Si", 0.4997, 0.8335, 0.0559], ["Si", 0.5003, 0.3328, 0.0555], ["Si", 0.666, 0.6672, 0.0561], ["Si", 0.833, 0.0011, 0.0557], ["Si", 0.666, 0.1665, 0.0557], ["Si", 0.8334, 0.4998, 0.056], ["Si", 0.9996, 0.8335, 0.0569], ["Si", 0.0008, 0.3337, 0.0555], ["C", 0.1667, 0.5, 0.0701], ["C", 0.3333, 0.8333, 0.0701], ["C", 0.1667, 1.0, 0.0701], ["C", 0.3333, 0.3333, 0.0701], ["C", 0.5, 0.6667, 0.0701], ["C", 0.5, 0.1667, 0.0701], ["C", 0.6667, 0.5, 0.0701], ["C", 0.8333, 0.8333, 0.0701], ["C", 0.6667, 1.0, 0.0701], ["C", 0.8333, 0.3333, 0.0701], ["C", 0.0, 0.6667, 0.0701], ["C", 0.0, 0.1667, 0.0701], ["Si", 0.1667, 0.5, 0.1124], ["Si", 0.3333, 0.8333, 0.1124], ["Si", 0.1667, 1.0, 0.1124], ["Si", 0.3333, 0.3333, 0.1124], ["Si", 0.5, 0.6667, 0.1124], ["Si", 0.5, 0.1667, 0.1124], ["Si", 0.6667, 0.5, 0.1124], ["Si", 0.8333, 0.8333, 0.1124], ["Si", 0.6667, 1.0, 0.1124], ["Si", 0.8333, 0.3333, 0.1124], ["Si", 0.0, 0.6667, 0.1124], ["Si", 0.0, 0.1667, 0.1124], ["C", 0.1667, 0.6667, 0.1264], ["C", 0.3333, 0.0, 0.1264], ["C", 0.1667, 0.1667, 0.1264], ["C", 0.3333, 0.5, 0.1264], ["C", 0.5, 0.8333, 0.1264], ["C", 0.5, 0.3333, 0.1264], ["C", 0.6667, 0.6667, 0.1264], ["C", 0.8333, 0.0, 0.1264], ["C", 0.6667, 0.1667, 0.1264], ["C", 0.8333, 0.5, 0.1264], ["C", 0.0, 0.8333, 0.1264], ["C", 0.0, 0.3333, 0.1264], ["Si", 0.1667, 0.6667, 0.1686], ["Si", 0.3333, 0.0, 0.1686], ["Si", 0.1667, 0.1667, 0.1686], ["Si", 0.3333, 0.5, 0.1686], ["Si", 0.5, 0.8333, 0.1686], ["Si", 0.5, 0.3333, 0.1686], ["Si", 0.6667, 0.6667, 0.1686], ["Si", 0.8333, 0.0, 0.1686], ["Si", 0.6667, 0.1667, 0.1686], ["Si", 0.8333, 0.5, 0.1686], ["Si", 0.0, 0.8333, 0.1686], ["Si", 0.0, 0.3333, 0.1686], ["C", 1.0, 0.5, 0.1825], ["C", 0.1667, 0.8333, 0.1825], ["C", 0.0, 0.0, 0.1825], ["C", 0.1667, 0.3333, 0.1825], ["C", 0.3333, 0.6667, 0.1825], ["C", 0.3333, 0.1667, 0.1825], ["C", 0.5, 0.5, 0.1825], ["C", 0.6667, 0.8333, 0.1825], ["C", 0.5, 1.0, 0.1825], ["C", 0.6667, 0.3333, 0.1825], ["C", 0.8333, 0.6667, 0.1825], ["C", 0.8333, 0.1667, 0.1825], ["Si", 1.0, 0.5, 0.2248], ["Si", 0.1667, 0.8333, 0.2248], ["Si", 0.0, 0.0, 0.2248], ["Si", 0.1667, 0.3333, 0.2248], ["Si", 0.3333, 0.6667, 0.2248], ["Si", 0.3333, 0.1667, 0.2248], ["Si", 0.5, 0.5, 0.2248], ["Si", 0.6667, 0.8333, 0.2248], ["Si", 0.5, 1.0, 0.2248], ["Si", 0.6667, 0.3333, 0.2248], ["Si", 0.8333, 0.6667, 0.2248], ["Si", 0.8333, 0.1667, 0.2248], ["C", 0.1667, 0.6667, 0.2388], ["C", 0.3333, 0.0, 0.2388], ["C", 0.1667, 0.1667, 0.2388], ["C", 0.3333, 0.5, 0.2388], ["C", 0.5, 0.8333, 0.2388], ["C", 0.5, 0.3333, 0.2388], ["C", 0.6667, 0.6667, 0.2388], ["C", 0.8333, 0.0, 0.2388], ["C", 0.6667, 0.1667, 0.2388], ["C", 0.8333, 0.5, 0.2388], ["C", 0.0, 0.8333, 0.2388], ["C", 0.0, 0.3333, 0.2388], ["H", 0.1667, 0.6667, 0.2627], ["H", 0.3333, 0.0, 0.2627], ["H", 0.1667, 0.1667, 0.2627], ["H", 0.3333, 0.5, 0.2627], ["H", 0.5, 0.8333, 0.2627], ["H", 0.5, 0.3333, 0.2627], ["H", 0.6667, 0.6667, 0.2627], ["H", 0.8333, 0.0, 0.2627], ["H", 0.6667, 0.1667, 0.2627], ["H", 0.8333, 0.5, 0.2627], ["H", 0.0, 0.8333, 0.2627], ["H", 0.0, 0.3333, 0.2627], ["O", 0.8771, 0.1119, 0.8354], ["O", 0.0521, 0.8289, 0.7121], ["O", 0.3344, 0.1639, 0.9622], ["O", 0.4959, 0.9955, 0.6457], ["O", 0.6675, 0.5867, 0.8639], ["O", 0.1826, 0.7169, 0.9182], ["Si", 0.7476, 0.7484, 0.8483], ["Si", 0.1655, 0.692, 0.881], ["O", 0.6542, 0.8365, 0.9634], ["Mg", 0.2571, 0.4544, 0.8322], ["Mg", 0.4497, 0.6531, 0.7861], ["O", 0.1939, 0.0531, 0.7446], ["Mg", 0.4749, 0.724, 0.8769], ["O", 0.6528, 0.8913, 0.7203], ["O", 0.3963, 0.0473, 0.6924], ["O", 0.9909, 0.4786, 0.6477], ["Si", 0.0342, 0.9003, 0.883], ["O", 0.9581, 0.8024, 0.9159], ["O", 0.4131, 0.8196, 0.6915], ["O", 0.9898, 0.9725, 0.9636], ["Mg", 0.0491, 0.0848, 0.8234], ["O", 0.6498, 0.1631, 0.9165], ["O", 0.4587, 0.4963, 0.8075], ["Mg", 0.3049, 0.1246, 0.8718], ["O", 0.977, 0.1352, 0.7866], ["O", 0.1203, 0.2951, 0.7374], ["O", 0.1727, 0.4743, 0.9227], ["O", 0.5946, 0.8676, 0.7775], ["O", 0.1258, 0.9875, 0.848], ["Si", 0.5563, 0.1834, 0.7027], ["O", 0.1394, 0.8431, 0.9643], ["Si", 0.6199, 0.5241, 0.7373], ["O", 0.0352, 0.5357, 0.9646], ["O", 0.3312, 0.2077, 0.6477], ["O", 0.892, 0.3846, 0.9189], ["Mg", 0.4847, 0.689, 0.6735], ["O", 0.7538, 0.195, 0.7958], ["Si", 0.7042, 0.4759, 0.6768], ["O", 0.8075, 0.996, 0.9181], ["O", 0.8062, 0.6206, 0.652], ["O", 0.6576, 0.8374, 0.6507], ["Si", 0.0991, 0.5481, 0.7998], ["O", 0.3179, 0.7562, 0.8656], ["Mg", 0.086, 0.0029, 0.6867], ["Mg", 0.758, 0.0008, 0.6816], ["O", 0.8331, 0.1816, 0.6476], ["O", 0.4949, 0.4035, 0.9073], ["O", 0.7287, 0.5012, 0.7592], ["Mg", 0.6555, 0.9809, 0.822], ["O", 0.8399, 0.4583, 0.6909], ["Si", 0.0593, 0.2353, 0.7047], ["O", 0.5467, 0.1685, 0.7392], ["Mg", 0.0077, 0.6628, 0.6854], ["O", 0.385, 0.5118, 0.8679], ["Mg", 0.6484, 0.5728, 0.9324], ["Mg", 0.3863, 0.1998, 0.7537], ["O", 0.8298, 0.1892, 0.9625], ["Mg", 0.8282, 0.0669, 0.8768], ["Si", 0.689, 0.8387, 0.7513], ["Si", 0.1786, 0.6028, 0.9429], ["O", 0.4596, 0.3172, 0.8515], ["O", 0.6029, 0.6571, 0.7527], ["Mg", 0.4687, 0.8789, 0.7338], ["O", 0.3935, 0.0353, 0.896], ["Mg", 0.0136, 0.126, 0.9306], ["O", 0.9943, 0.9889, 0.6496], ["Si", 0.7645, 0.2669, 0.9403], ["O", 0.4781, 0.9949, 0.9638], ["Mg", 0.3495, 0.3374, 0.9415], ["Si", 0.3187, 0.3472, 0.6647], ["Si", 0.5033, 0.4616, 0.8735], ["Si", 0.6543, 0.861, 0.9275], ["Mg", 0.0503, 0.7963, 0.8247], ["O", 0.8401, 0.6809, 0.9642], ["O", 0.8738, 0.8747, 0.8705], ["O", 0.3411, 0.4853, 0.6888], ["Si", 0.134, 0.8794, 0.7447], ["O", 0.9425, 0.0639, 0.7067], ["O", 0.6296, 0.8005, 0.8434], ["O", 0.0691, 0.5147, 0.8745], ["O", 0.1365, 0.6077, 0.7053], ["Si", 0.8456, 0.3211, 0.6703], ["O", 0.1872, 0.3529, 0.6447], ["Mg", 0.0137, 0.0728, 0.7508], ["O", 0.6935, 0.3396, 0.9621], ["O", 0.2047, 0.8412, 0.6527], ["Si", 0.9853, 0.8244, 0.9504], ["O", 0.9919, 0.3253, 0.689], ["O", 0.1375, 0.0539, 0.9022], ["O", 0.3203, 0.669, 0.9639], ["O", 0.5575, 0.3269, 0.6903], ["O", 0.1582, 0.2914, 0.9617], ["O", 0.0116, 0.6087, 0.8163], ["O", 0.4826, 0.4805, 0.6479], ["O", 0.6843, 0.5803, 0.7032], ["Si", 0.03, 0.3954, 0.9007], ["O", 0.2587, 0.8254, 0.7443], ["Mg", 0.3328, 0.001, 0.9394], ["O", 0.5259, 0.8845, 0.9115], ["Si", 0.5433, 0.0318, 0.8945], ["O", 0.2702, 0.6121, 0.8066], ["O", 0.3273, 0.6575, 0.6457], ["O", 0.3442, 0.6413, 0.7448], ["O", 0.6258, 0.0437, 0.8637], ["O", 0.1965, 0.2226, 0.6893], ["Mg", 0.6668, 0.297, 0.7754], ["Mg", 0.1718, 0.5094, 0.671], ["Mg", 0.846, 0.7011, 0.7782], ["O", 0.7021, 0.3434, 0.6473], ["O", 0.0066, 0.2394, 0.8931], ["O", 0.0381, 0.379, 0.8121], ["O", 0.8501, 0.8754, 0.7576], ["O", 0.8413, 0.755, 0.8196], ["O", 0.0747, 0.5483, 0.7634], ["O", 0.6123, 0.7099, 0.9116], ["Mg", 0.3158, 0.4516, 0.7313], ["O", 0.2376, 0.2586, 0.8207], ["O", 0.7026, 0.181, 0.6916], ["Si", 0.3703, 0.9126, 0.6703], ["O", 0.0695, 0.7672, 0.8715], ["Si", 0.4117, 0.3317, 0.8156], ["Si", 0.1952, 0.6453, 0.7387], ["Si", 0.9083, 0.2138, 0.8054], ["O", 0.4548, 0.3931, 0.7396], ["O", 0.4705, 0.2505, 0.7941], ["O", 0.5042, 0.4971, 0.9638], ["O", 0.0557, 0.8208, 0.7763]]}, "definitions": "The barrier for holes is the channel's valence edge less the insulator's, and that for electrons is the insulator's conduction edge less the channel's. By our own rule, the glass's valence edge passes over one filled level for every 20 anions, which in oxides usually puts it 0.2 to 0.7 eV under the highest, and with nitrogen can put it further. Its conduction edge passes over up to as many empty levels that are spread over fewer than ten atoms.", "notes_on_the_results": {"known_limit": "Against 12 measured cases on GaN and SiC, ten of this method's conduction edges were within about 0.8 eV, as often high as low. MgO's was about 3 eV too low, and that of an oxide of Al and Ti 1.5 eV too high. So a change in the barrier for electrons between insulators was no better than predicting none. "}, "run_times": ["r²SCAN and HSE06 on the channel's crystal (8 atoms): 8 s on 16 vCPUs (Intel Xeon).", "melt, quench and vibrations of the glass with PET-MAD, 6 runs (120 atoms): 3,242 to 4,259 s each on 4 vCPUs (AMD EPYC).", "r²SCAN relaxation of the glass in the DFT code, 6 runs (120 atoms): 161 to 710 s each on 16 vCPUs (Intel Xeon).", "levels of the glass in the DFT code, once with HSE06 and twice with dielectric-dependent PBE0, 6 runs (120 atoms): 285 to 844 s each on 16 vCPUs (AMD EPYC, Intel Xeon).", "melt and quench of the insulator on the channel with PET-MAD, 10 runs (295 atoms): 718 to 3,267 s each on 16 vCPUs (AMD EPYC, Intel Xeon).", "r²SCAN relaxation of the stack in the DFT code, 10 runs (391 atoms): 131 to 776 s each on 16 vCPUs (AMD EPYC, Intel Xeon)."]}